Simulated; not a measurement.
{"formula": "CeOsGeH2", "space_group": "Cmcm", "property": "magnetic ground state among collinear orders", "method": {"name": "r²SCAN", "program": "dft", "known_error": "On compounds of Ce, Yb and the actinides in our tests, it told rightly whether a magnet has a net moment or is an antiferromagnet in 29 of 41, and gave moments to 30 of 43 that have no magnetic order. Its competing phases and elements may have used any of our builds. Put on one zero, their energies agreed within 0.13 meV per atom in nine of ten, but about one magnetic run in fifty ended in another state."}, "notes": ["The moments are spins alone, and a site's is that within a sphere whose radius is about 0.4 of its atom's shortest bond.", "The values with spin–orbit coupling rest on a further run, with no atom moved and the spins started along c. All the others leave it out. A small change in Ce's spin doesn't show that the coupling matters little.", "The polarisation is averaged over about 0.1 eV.", "r²SCAN leaves the 4f electron of trivalent Ce at the Fermi level, which can make an insulator a metal. A partly filled 4f shell has several states in r²SCAN, and a calculation can end in one that is up to 0.1 eV per atom above the lowest.", "r²SCAN can give a metal moments that are too large, or that the real one lacks, and can choose the wrong order.", "The moment on Ce is the spin alone, without the orbital moment, which opposes the spin and is usually larger."], "caution": "Some of these results are doubtful; see the notes after them.", "structure": {"cell": {"a": 4.033, "b": 10.74, "c": 5.953}, "sites": [["Ce", "4c", 0, 0.2986, 0.25], ["Os", "4a", 0, 0, 0], ["Ge", "4c", 0, 0.578, 0.25], ["H", "8f", 0, 0.1567, 0.557]], "relaxed_in": "r²SCAN", "starting_structure": "a calculated one from the Alexandria database"}, "values": {"magnetic_order": "ferromagnetic", "kind_of_order_is_decided_in_this_method": false, "net_moment_μB_per_formula_unit": 0.81, "magnetisation_T": 0.15, "site_moments_μB": {"Ce": 0.77}, "spin_polarisation_at_fermi_level_percent": 58, "with_spin_orbit": {"sizes_of_spin_moments_μB": {"Ce": 0.74}, "net_spin_moment_μB_per_formula_unit": 0.74}, "without_it_on_the_same_k_points": {"sizes_of_spin_moments_μB": {"Ce": 0.77}, "net_spin_moment_μB_per_formula_unit": 0.79}, "list_of_orders": [{"order": "spins opposed in half of the Ce–Ce pairs at 3.74 Å, all at 4.03 Å and none at 5.25 Å", "energy_meV_per_magnetic_atom": -1.7}, {"order": "parallel spins", "energy_meV_per_magnetic_atom": 0}, {"order": "spins opposed in none of the Ce–Ce pairs at 3.74 Å, none at 4.03 Å and all at 5.25 Å", "energy_meV_per_magnetic_atom": 1.0}, {"order": "spins opposed in half of the Ce–Ce pairs at 3.74 Å, all at 4.03 Å and all at 5.25 Å", "energy_meV_per_magnetic_atom": 1.2}, {"order": "spins opposed in all of the Ce–Ce pairs at 3.74 Å, none at 4.03 Å and none at 5.25 Å", "energy_meV_per_magnetic_atom": 5.8}]}, "ground_state": {"method": "r²SCAN", "program": "dft", "energy_above_hull_meV_per_atom": 28}, "notes_on_the_results": {"notes": ["By their coarse meshes of k-points, the list's energies can be several meV off.", "The magnetic order is undecided, since the lowest states are too close to rank with confidence. One of them has opposed spins and no net moment, and the values are for another.", "This is the lowest state found from ten collinear starts. The list's distances and energies, per Ce, are from rougher runs with fewer k-points, on the structure relaxed from parallel spins. With the full k-points, and relaxed only where that promised a gain, the best other state lies 0.7 meV per Ce higher. The list leaves out further states, from +4.3 up."]}}